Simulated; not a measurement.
{"formula": "InVO4", "space_group": "P2/c", "property": "Bader charges", "method": {"name": "r²SCAN, with Bader's analysis of the density", "program": "our DFT code", "known_error": "In our tests on over 100 crystals, our DFT code's and VASP's mean charges of an element differed by 0.01 e in the median, and by about 0.3 e at most, in perchlorates, where our DFT code's match a calculation with all the electrons."}, "notes": ["Sites are numbered by element in the order of the structure's list, and are given only where an element's atoms differ by 0.05 e or more.", "A Bader charge is not an oxidation state: in a salt it's usually smaller, and in an alloy it also counts how the atoms share the space.", "Our own script averages the atoms' charges, and gives any maximum of the density on a bond between two like atoms of a non-metal or metalloid to those atoms.", "The remaining notes are on the crystal's structure and ground state.", "A real form can lie above another if it is made at high pressure or temperature. DFT can also misrank two forms, as r²SCAN puts rutile above anatase, and hcp Co above bcc.", "The gap in r²SCAN is typically 20 to 30% too narrow, by our tests."], "structure": {"cell": {"a": 4.737, "b": 5.631, "c": 4.942, "beta": 92.14}, "sites": [["In", "2e", 0, 0.2005, 0.25], ["V", "2f", 0.5, 0.681, 0.25], ["O", "4g", 0.2515, 0.1235, 0.6111], ["O", "4g", 0.2897, 0.4033, 0.0441]], "relaxed_in": "r²SCAN", "starting_structure": "a calculated one from the Materials Project"}, "values": {"mean_charges_e": {"In": 2.04, "V": 2.38, "O": -1.11}, "charges_of_unlike_sites_e": {"O1": -1.07, "O2": -1.14}, "mean_basin_volumes_Å3": {"In": 11.4, "V": 6.3, "O": 12.1}}, "ground_state": {"method": "r²SCAN", "program": "our DFT code", "energy_above_hull_meV_per_atom": 57, "magnetic_order": "none"}, "notes_on_the_results": {"notes": ["The remaining notes are on the crystal's structure and ground state.", "The crystal lies 57 meV per atom above another structure of this formula, a measured one (COD 2106117) in space group Cmcm."]}, "run_times": {"this_property": ["Our DFT code, r²SCAN single point with Bader charges (12 atoms, 300 k-points): 38 s on 4 vCPUs (Intel Xeon)."]}}